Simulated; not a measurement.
{"formula": "C3H11MnNO8P2", "space_group": "P-1", "property": "orbital make-up of the electronic states", "method": {"name": "r²SCAN+U+rVV10 (U = 1.7 eV on Mn), with Löwdin's projections of the states", "program": "our DFT code", "known_error": "In our tests on eleven compounds of Cr to Ni, VASP's U, which acts on other orbitals than our DFT code's, gave the d states 1 to 9 points more of the valence edge, in one made the lowest empty state another band's, and moved the d states' centre up by up to 0.4 eV and the anion's p down by up to 0.6 in the five where those were compared, while another choice of orbitals often changes a share by 10 to 60% of itself."}, "notes": ["Our DFT code projects the states on free atoms' orbitals, made orthogonal by Löwdin's method, and our own script averages over energy, so counts and shares are approximate.", "A shell's centre is the mean energy of the middle 80% of its filled states, over all its element's atoms, and its marks are the means around their 10% and 90% points. Its count includes its share of the bonds, so a formally empty shell has one too.", "Energies are from the valence-band top, and states are counted down to −12 eV. A shell may have gaps between its marks, so its centre is a mean and needn't be a level. Weight in a distant band can pull a mark far out, and the centre too.", "The U lowers the filled states of the shell that it acts on and raises the empty ones, so these figures depend on its size.", "The shares of the highest filled and the lowest empty state are means over any states that are degenerate with them. Those within 0.3 eV can differ, since a flatter band nearby can outweigh that state.", "The remaining notes are on the crystal's structure and ground state.", "In our tests on oxides of divalent Mn or Ni, the gap in r²SCAN with a U was mostly too narrow, by up to 1.8 eV.", "r²SCAN+U+rVV10 can choose the wrong magnetic order, or give one to a crystal that really has none."], "caution": "Some of these results are doubtful; see the notes after them.", "values": {"filled_shells": {"N 2p": {"electrons_per_atom": 3.8, "centre_eV": -7.94, "lower_mark_eV": -9.5, "upper_mark_eV": -4.5}, "H 1s": {"electrons_per_atom": 0.5, "centre_eV": -7.01, "lower_mark_eV": -10.1, "upper_mark_eV": -3.6}, "Mn 3d": {"electrons_per_atom": 5.2, "centre_eV": -1.96, "lower_mark_eV": -4.8, "upper_mark_eV": -0.2}, "C 2p": {"electrons_per_atom": 2.9, "centre_eV": -5.75, "lower_mark_eV": -9.5, "upper_mark_eV": -2.5}, "P 3p": {"electrons_per_atom": 1.3, "centre_eV": -6.14, "lower_mark_eV": -9.0, "upper_mark_eV": -3.0}, "O 2p": {"electrons_per_atom": 5.0, "centre_eV": -4.24, "lower_mark_eV": -8.2, "upper_mark_eV": -1.8}}, "shares_within_0.3_eV_of_the_valence_band_top_percent": {"Mn 3d": 58, "O 2p": 35, "P 3p": 1, "C 2p": 1, "the rest": 5}, "shares_within_0.3_eV_of_the_conduction_band_bottom_percent": {"H 1s": 34, "C 2p": 7, "O 2p": 3, "P 3p": 3, "Mn 3d": 1, "N 2p": 1, "the rest": 51}, "shares_of_the_highest_filled_state_percent": {"Mn 3d": 56, "O 2p": 37, "C 2p": 2, "P 3p": 1, "the rest": 5}, "shares_of_the_lowest_empty_state_percent": {"H 1s": 33, "C 2p": 7, "O 2p": 2, "P 3p": 2, "N 2p": 1, "the rest": 54}}, "structure": {"cell": {"a": 5.546, "b": 8.867, "c": 9.581, "alpha": 92.91, "beta": 104, "gamma": 98.36}, "sites": [["N", "2i", 0.1817, 0.1978, 0.225], ["H", "2i", 0.0926, 0.9863, 0.8835], ["H", "2i", 0.0933, 0.0778, 0.662], ["H", "2i", 0.1018, 0.2435, 0.3016], ["H", "2i", 0.1982, 0.0318, 0.4191], ["H", "2i", 0.1498, 0.2578, 0.1356], ["H", "2i", 0.2288, 0.7063, 0.0209], ["H", "2i", 0.2238, 0.9904, 0.1309], ["H", "2i", 0.3727, 0.2133, 0.2711], ["H", "2i", 0.387, 0.5876, 0.8992], ["H", "2i", 0.4195, 0.3446, 0.9565], ["H", "2i", 0.4523, 0.0562, 0.6482], ["Mn", "2i", 0.3847, 0.4023, 0.6194], ["C", "2i", 0.0979, 0.9506, 0.3265], ["C", "2i", 0.0956, 0.0307, 0.1886], ["C", "2i", 0.2186, 0.8065, 0.3426], ["P", "2i", 0.0734, 0.6465, 0.2033], ["P", "2i", 0.2247, 0.7475, 0.5261], ["O", "2i", 0.0462, 0.3081, 0.4697], ["O", "2i", 0.069, 0.7161, 0.0539], ["O", "2i", 0.2016, 0.404, 0.7967], ["O", "2i", 0.2479, 0.5299, 0.2265], ["O", "2i", 0.3506, 0.882, 0.6362], ["O", "2i", 0.391, 0.6215, 0.5428], ["O", "2i", 0.4548, 0.6825, 0.9618], ["O", "2i", 0.4765, 0.8313, 0.3314]], "relaxed_in": "r²SCAN+U+rVV10 (U = 1.7 eV on Mn)", "starting_structure": "a measured one from the Crystallography Open Database"}, "ground_state": {"method": "r²SCAN+U+rVV10", "program": "our DFT code", "energy_above_hull_meV_per_atom": 112, "magnetic_order": "antiferromagnetic"}, "notes_on_the_results": {"notes": ["What a shell has below the lowest energy that is counted, as in the 2s bands of N, O and F, is left out, so its count can be short. That limit may run through a band here, so the marks and centres of H 1s may depend on it.", "The rest of the states lies in shells that aren't named, such as most elements' outer s, or in no orbital, as between the atoms. At the conduction-band bottom it is so large that the named shells are a poor description. Most metals' empty p shells aren't projected on, so their neighbours' counts and shares take in part of that weight."]}, "run_times": {"this_property": ["Our DFT code, r²SCAN+U+rVV10 single point with density of states (104 atoms, 3×3×3 k-mesh, 252-point k-mesh for the density of states, spin-polarised): 11 min on 16 vCPUs (Intel Xeon)."]}}